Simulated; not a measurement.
{"formula": "Sn3Ge", "space_group": "P-4m2", "property": "thermal expansion", "method": {"name": "the quasi-harmonic approximation to first order (Grüneisen's relation), by finite displacements in r²SCAN", "program": "The DFT code for the forces and stresses, with our own scripts for the phonons and their sums", "known_error": "In our test of r²SCAN on 24 metals, mostly elements, the mean coefficient near 300 K was typically 10% from the measured one, and nine in ten were within 27%, while along an axis r²SCAN and PBEsol differed by up to 7 × 10⁻⁶/K in seven metals, and by 17 in a layered one."}, "notes": ["The phonons are frozen waves at 8 special wavevectors, in supercells of up to 24 atoms, with the crystal pulled and pushed by up to 0.8%.", "The modes and the stiffness are kept as at 0 K, so above 300 K a real crystal's coefficient usually rises further than these do.", "The full quasi-harmonic approximation, which lets the crystal soften as it swells and here, as a simplification, takes each frequency as a straight line in the strain, is no surer than the first order.", "The listed modes are at the volume of 0 K, and their Grüneisen parameters are for pressure from all sides. A single mode's is less sure than a group's, above all at a low frequency.", "In a metal the axes are much less sure than their mean.", "Left out are defects, melting and other changes of phase, and any anharmonicity beyond the modes' shift with strain.", "A mean coefficient is over the directions, and at one temperature unless a range is named. The bulk moduli are Reuss's bound. Those at 0 and 300 K are the static lattice's at those temperatures' volumes, so they have only the softening that comes from swelling. The modes are grouped by frequency, and their Grüneisen parameters are weighted by heat capacity. Those, the thermal pressures and any compliances are at the volume of 0 K with zero-point motion, and the mean coefficient is the thermal pressure over three times the modulus there.", "Wavevectors q are in the reciprocal axes of the conventional cell.", "The values leave out spin–orbit coupling.", "The remaining notes are on the crystal's structure and ground state.", "r²SCAN puts grey tin, the reference for Sn, about 0.1 eV per atom too far below white tin, the metal (against the real difference in Mehl et al., arXiv:2010.07168). So a metal's formation energy can be about 0.1 eV too high for each Sn atom, as our fit to measured intermetallics also finds, with a wide scatter. That changes its energy above the hull only where elemental Sn is a competing phase."], "structure": {"cell": {"a": 4.486, "c": 6.37}, "sites": [["Sn", "1a", 0, 0, 0], ["Sn", "2g", 0, 0.5, 0.266], ["Ge", "1c", 0.5, 0.5, 0.5]], "relaxed_in": "r²SCAN", "starting_structure": "an ordered model of a disordered alloy, made by putting other elements into a structure from the Materials Project or the Crystallography Open Database and relaxing it with the learned potential PET-OMat"}, "values": {"mean_linear_expansion_at_300_K_1e-6_per_K": 6.7, "expansion_by_axis_at_300_K_1e-6_per_K": {"a": 6.9, "b": 6.9, "c": 6.4}, "thermal_pressure_by_axis_at_300_K_MPa_per_K": {"a": 0.95, "b": 0.95, "c": 0.94}, "compliances_at_0_K_per_TPa": {"S11 + S12": 13.0, "S13": -5.85, "S33": 18.7}, "mean_linear_expansion_by_temperature_1e-6_per_K": {"100 K": 3.9, "200 K": 6.1, "300 K": 6.7, "400 K": 6.9, "500 K": 7.1, "700 K": 7.2, "1000 K": 7.3, "1300 K": 7.4}, "mean_linear_expansion_from_300_to_1000_K_1e-6_per_K": 7.1, "fully_quasi_harmonic_expansion_at_300_K_1e-6_per_K": 6.9, "electrons_part_of_expansion_1e-6_per_K": 0.1, "mean_gruneisen_parameter_at_300_K": 0.76, "mean_frequency_by_third_of_the_modes_cm-1": {"lowest": 53, "middle": 146, "highest": 202}, "gruneisen_parameter_by_third_of_the_modes": {"lowest": -0.4, "middle": 1.2, "highest": 1.4}, "part_of_mean_expansion_by_third_of_the_modes_1e-6_per_K": {"lowest": -1.1, "middle": 3.6, "highest": 4.1}, "thermal_pressure_at_300_K_MPa_per_K": 0.94, "zero_point_swelling_percent_of_volume": 0.3, "volume_at_300_K_Å3_per_atom": 32.27, "density_at_300_K_g_per_cm3": 5.52, "static_bulk_modulus_GPa": 48, "bulk_modulus_at_0_K_GPa": 47, "bulk_modulus_at_300_K_GPa": 46, "heat_capacity_at_constant_pressure_at_300_K_J_per_K_mol_atoms": 24.1, "specific_heat_at_300_K_J_per_g_K": 0.225, "calculated_wavevectors": [{"at": "q = (1/6, 0, 0)", "percent_of_zone": 7.4, "modes_as_cm-1_and_gruneisen_parameter": [[22, 0.0], [30, 0.5], [46, 1.3], [49, -1.7], [63, -0.4], [149, 1.3], [162, 1.3], [188, 1.38], [190, 1.4], [208, 1.32], [211, 1.51], [212, 1.46]]}, {"at": "q = (1/6, 0, 1/3)", "percent_of_zone": 14.8, "modes_as_cm-1_and_gruneisen_parameter": [[35, -0.6], [39, 0.2], [49, -0.9], [61, -0.1], [81, 1.2], [119, 1.2], [179, 1.33], [187, 1.32], [189, 1.3], [206, 1.36], [210, 1.48], [212, 1.32]]}, {"at": "X", "percent_of_zone": 3.7, "modes_as_cm-1_and_gruneisen_parameter": [[45, -0.6], [51, -0.5], [66, 0.0], [68, 0.3], [110, 1.2], [116, 1.1], [166, 1.5], [179, 1.35], [187, 1.28], [201, 1.62], [209, 1.52], [210, 1.39]]}, {"at": "q = (1/2, 0, 1/3)", "percent_of_zone": 7.4, "modes_as_cm-1_and_gruneisen_parameter": [[39, -1.3], [44, -1.3], [47, -0.7], [47, -0.5], [130, 0.9], [139, 1.0], [168, 1.6], [178, 1.52], [190, 1.28], [203, 1.49], [209, 1.38], [212, 1.52]]}, {"at": "q = (1/3, 1/6, 0)", "percent_of_zone": 14.8, "modes_as_cm-1_and_gruneisen_parameter": [[47, -0.2], [50, -0.2], [63, -0.3], [71, 0.0], [95, 1.2], [133, 1.2], [156, 1.4], [187, 1.34], [188, 1.36], [201, 1.43], [206, 1.53], [210, 1.46]]}, {"at": "q = (1/3, 1/6, 1/3)", "percent_of_zone": 29.6, "modes_as_cm-1_and_gruneisen_parameter": [[45, -0.5], [51, -0.4], [56, 0.0], [67, 0.1], [108, 1.1], [128, 1.1], [165, 1.5], [180, 1.35], [191, 1.37], [201, 1.4], [206, 1.48], [211, 1.53]]}, {"at": "q = (1/2, 1/3, 0)", "percent_of_zone": 7.4, "modes_as_cm-1_and_gruneisen_parameter": [[50, -1.1], [53, -1.1], [54, -0.9], [57, -1.0], [136, 1.3], [143, 1.2], [170, 1.31], [178, 1.18], [189, 1.48], [199, 1.58], [200, 1.58], [206, 1.58]]}, {"at": "q = (1/2, 1/3, 1/3)", "percent_of_zone": 14.8, "modes_as_cm-1_and_gruneisen_parameter": [[53, -0.8], [55, -0.8], [67, -0.1], [73, -0.1], [127, 1.3], [137, 1.1], [161, 1.4], [165, 1.3], [191, 1.47], [199, 1.54], [202, 1.53], [207, 1.58]]}]}, "ground_state": {"method": "r²SCAN", "program": "dft", "energy_above_hull_meV_per_atom": 40, "magnetic_order": "none"}, "notes_on_the_results": {"notes": ["As a check, a set that samples the zone more coarsely (4 special wavevectors, in supercells of up to 16 atoms) gives a mean coefficient of 6.7 × 10⁻⁶/K and a mean Grüneisen parameter of 0.77. Along an axis the two sets' coefficients differ by up to 0.6 × 10⁻⁶/K. Both sets were chosen by the learned potentials PET-OMAD and PET-MAD, which give 2.6 and 2.9 × 10⁻⁶/K for the mean coefficient, on structures that the potentials relaxed and DFT didn't.", "In the coarser set of wavevectors, the Grüneisen parameters of the groups of modes differ by up to 0.06, and their mean frequencies by up to 1%.", "Modes with a negative Grüneisen parameter cancel 16% of what the rest adds to the mean coefficient. In the coarser set that share is 15%.", "In DFT the crystal has no imaginary mode at the wavevectors that were calculated for these numbers, near the volume that zero-point motion gives it. The electrons are smeared by 0.25 eV, which can hide an instability that comes from states near the Fermi level. The crystal is stable throughout the zone in the learned potentials PET-OMAD, PET-MAD and PET-OMat, on structures that the potentials relaxed and DFT didn't.", "A separate calculation of its harmonic spectrum, by frozen waves, found no imaginary mode at its own wavevectors."]}, "run_times": {"this_property": ["The learned potential PET-OMAD, relaxation, and quasi-harmonic phonons in supercells (4-atom unit cell): 84 s on 4 vCPUs (AMD EPYC).", "The learned potential PET-MAD, relaxation, and quasi-harmonic phonons in supercells (4-atom unit cell): 2.2 min on 4 vCPUs (AMD EPYC).", "The learned potential PET-OMat, relaxation, and quasi-harmonic phonons in supercells (4-atom unit cell): 94 s on 4 vCPUs (AMD EPYC).", "r²SCAN single point, 28 runs: from 22 s (4 atoms, 1,134 k-points) to 40 s (8 atoms, 108 k-points) on 4 vCPUs (AMD EPYC), summing to 13 min.", "r²SCAN single point, 228 runs: from 16 s (16 atoms, 64 k-points) to 48 s (24 atoms, 45 k-points) on 16 vCPUs (AMD EPYC), summing to 2.0 h.", "Together these used 34 vCPU-hours."]}}